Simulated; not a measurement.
{"material": "amorphous Al₈₀Hf₂₀ oxide", "family": "amorphous high-κ oxides", "design": {"base": "Al", "second": "Hf", "second_percent": 20, "third": null, "third_percent": 0, "fourth": null, "fourth_percent": 0, "nitrogen": 0}, "nominal_atomic_percent": {"Al": 30.77, "Hf": 7.69, "O": 61.54}, "method": "One cell of this glass, which learned potentials quenched from the melt and DFT then relaxed. One cell's values scatter about the glass's. Springs kept the hot anions from pairing. So fast a quench leaves more disorder than a real glass has, and the composition may really crystallise or unmix. VASP then calculated the cells in r²SCAN+rVV10 at one k-point, without spin. A cell counts as relaxed if no force is over 0.15 eV/Å. A learned potential proposes how the ions follow a strain or a field, and directions in which it slides are pinned. That can leave one cell's modulus a fifth too high. The moduli are Voigt's averages, an upper bound. Neighbours are counted within 1.32 times the cation's usual distance to its three nearest anions, and their means are over the cations. The mean bond length averages each kind of bond's median. The formation energy is from the elements' crystals and molecules, whose runs had their own cutoff and k-meshes, with no correction. The electrons' responses are plain r²SCAN's. The spectrum is of independent electrons on a finer mesh, with the empty bands raised by HSE06's shift. Tauc's line is fitted where α is 30,000 to 200,000 per cm, and no gap is given where it ends well below the cells' lowest transitions. The index is at 633 nm, from ε∞ in a finite field, with that spectrum's dispersion.", "check_against_measurements": {"summary": "Against measurements on dense films and bulk glasses of oxides and oxynitrides, this method's mean error, and its root-mean-square error in a change, were: density 1% low and 5% (45 cases); Young's modulus 18% low and 21% (29 cases); index 1% high and 3% (34 cases); dielectric constant κ 3% low and 37% (76 cases); Tauc gap 13% low and 23% (31 cases, and 1 with no value). Over amorphous materials of all sorts, they were 1% high and 2% for 50 bond lengths, and 1% high and 13% for 53 coordination numbers. No formation energy or thermal conductivity was compared.", "properties": {"density": {"bar": "met", "least_change_taken_as_resolved": "12%"}, "Young's modulus": {"bar": "missed, with an error in a change of 21% (23% among films), against a bar of 11% and 64% for predicting no change", "least_change_taken_as_resolved": "26%"}, "refractive index": {"bar": "missed, with an error in a change of 4.1% among films, against a bar of 3.5% and 19% for predicting no change", "least_change_taken_as_resolved": "7%"}, "dielectric constant κ": {"bar": "missed, with an error in a change of 37% (45% among films), against a bar of 15% and 90% for predicting no change", "least_change_taken_as_resolved": "57%"}, "Tauc gap": {"bar": "missed, with an error in a change of 23%, against a bar of 9% and 39% for predicting no change", "least_change_taken_as_resolved": "26%"}, "mean bond length": {"bar": "missed, with an error in a change of 2.7% among films, against a bar of 2% and 22% for predicting no change", "least_change_taken_as_resolved": "4%"}, "mean coordination number": {"bar": "missed, with an error in a change of 13% (15% among films), against a bar of 10% and 69% for predicting no change", "least_change_taken_as_resolved": "17%"}}}, "atoms_in_the_cell": {"Al": 30, "Hf": 7, "O": 59}, "density_g_per_cm3": 4.694, "youngs_modulus_gpa": 157.392, "mean_coordination": 5.0, "mean_bond_length_angstrom": 1.884, "formation_energy_ev_per_atom": -3.326, "bulk_modulus_gpa": 127.334, "shear_modulus_gpa": 60.817, "failures": [], "structure_from_the_learned_potential": {"cubic_cell_side_angstrom": 10.235, "positions_angstrom": {"Al": [[10.156, 0.908, 6.997], [3.945, 5.947, 9.537], [0.075, 8.522, 7.632], [5.468, 0.858, 7.773], [0.464, 3.157, 9.006], [7.67, 9.713, 1.908], [8.778, 7.91, 10.023], [8.808, 0.062, 4.62], [6.529, 6.172, 5.198], [4.598, 3.598, 1.413], [4.877, 0.678, 0.695], [4.541, 4.895, 3.589], [1.857, 3.639, 6.263], [9.717, 5.173, 0.781], [0.669, 9.348, 2.749], [6.455, 6.47, 8.393], [0.684, 6.034, 5.581], [1.095, 1.397, 4.511], [3.196, 2.993, 9.283], [7.036, 5.445, 1.173], [7.633, 8.51, 6.985], [3.333, 6.337, 7.018], [4.203, 8.63, 9.962], [8.507, 0.696, 9.385], [5.117, 3.709, 6.787], [8.069, 7.776, 3.652], [4.918, 8.976, 5.848], [1.742, 7.392, 9.787], [7.554, 2.635, 5.86], [2.833, 9.463, 7.485]], "Hf": [[7.317, 2.394, 2.248], [4.376, 1.653, 4.626], [7.453, 3.29, 9.276], [1.673, 2.381, 1.942], [4.595, 8.248, 3.015], [1.977, 6.153, 2.371], [9.531, 4.341, 3.716]], "O": [[3.566, 3.161, 5.752], [5.581, 7.63, 4.796], [4.305, 9.351, 1.344], [0.581, 4.336, 1.968], [3.551, 8.044, 6.606], [5.121, 7.29, 9.262], [1.61, 2.672, 10.202], [3.19, 4.175, 2.574], [1.898, 3.577, 8.031], [8.447, 2.018, 0.441], [8.775, 1.32, 5.873], [2.618, 1.542, 3.676], [8.137, 8.766, 5.165], [4.726, 5.367, 7.654], [1.965, 8.184, 2.711], [6.754, 5.225, 9.633], [0.837, 6.345, 0.673], [0.334, 10.072, 4.417], [0.153, 8.053, 9.298], [8.96, 9.689, 7.652], [5.585, 5.198, 2.12], [1.163, 9.814, 7.165], [3.719, 6.48, 3.481], [0.02, 7.254, 6.532], [3.965, 0.317, 6.686], [0.506, 6.112, 3.819], [0.958, 0.563, 1.808], [9.432, 4.287, 9.476], [5.299, 2.701, 3.127], [1.148, 1.943, 6.139], [9.216, 8.681, 2.64], [2.656, 8.874, 9.147], [4.551, 9.829, 4.264], [5.445, 4.798, 5.12], [0.237, 2.548, 3.532], [8.064, 0.703, 3.194], [6.179, 3.135, 0.648], [7.098, 3.747, 7.219], [8.291, 4.32, 1.846], [4.616, 2.561, 8.223], [0.119, 4.334, 5.649], [6.388, 0.676, 1.507], [6.185, 9.513, 6.948], [4.882, 10.224, 9.3], [7.946, 6.097, 4.112], [5.908, 1.96, 5.985], [7.712, 7.728, 8.684], [2.32, 5.459, 5.928], [3.764, 2.027, 0.87], [8.4, 9.559, 0.283], [8.444, 6.56, 0.888], [6.687, 8.307, 2.546], [7.074, 1.378, 8.555], [9.79, 1.735, 8.497], [2.478, 6.323, 8.556], [3.259, 7.016, 0.647], [7.858, 3.252, 4.219], [3.852, 4.371, 10.188], [6.992, 6.757, 6.737]]}}, "structure_relaxed_by_dft": {"cubic_cell_side_angstrom": 10.203, "positions_angstrom": {"Al": [[10.117, 0.926, 6.966], [3.948, 5.925, 9.502], [0.081, 8.522, 7.627], [5.466, 0.87, 7.727], [0.462, 3.17, 8.966], [7.62, 9.671, 1.9], [8.756, 7.9, 10.004], [8.79, 0.046, 4.592], [6.488, 6.156, 5.17], [4.586, 3.585, 1.38], [4.863, 0.682, 0.685], [4.556, 4.733, 3.594], [1.846, 3.645, 6.237], [9.688, 5.186, 0.783], [0.722, 9.268, 2.77], [6.448, 6.453, 8.366], [0.657, 6.033, 5.569], [1.084, 1.397, 4.48], [3.18, 2.967, 9.237], [7.01, 5.459, 1.184], [7.614, 8.484, 6.952], [3.31, 6.337, 6.999], [4.207, 8.609, 9.939], [8.479, 0.694, 9.341], [5.102, 3.715, 6.76], [8.045, 7.736, 3.611], [4.892, 8.948, 5.81], [1.743, 7.392, 9.784], [7.535, 2.634, 5.839], [2.836, 9.477, 7.487]], "Hf": [[7.309, 2.385, 2.235], [4.347, 1.619, 4.637], [7.444, 3.29, 9.25], [1.673, 2.35, 1.915], [4.46, 8.173, 3.004], [2.006, 6.056, 2.374], [9.496, 4.33, 3.697]], "O": [[3.549, 3.178, 5.717], [5.515, 7.592, 4.766], [4.299, 9.328, 1.341], [0.589, 4.329, 1.947], [3.532, 8.045, 6.608], [5.122, 7.277, 9.241], [1.597, 2.607, 10.138], [3.143, 4.116, 2.537], [1.899, 3.587, 8.001], [8.438, 2.017, 0.444], [8.748, 1.316, 5.834], [2.613, 1.555, 3.667], [8.106, 8.726, 5.135], [4.7, 5.361, 7.639], [2.092, 8.15, 2.805], [6.723, 5.213, 9.615], [0.836, 6.373, 0.716], [0.35, 10.027, 4.412], [0.161, 8.06, 9.292], [8.927, 9.682, 7.64], [5.555, 5.148, 2.097], [1.166, 9.821, 7.169], [3.728, 6.339, 3.485], [10.202, 7.251, 6.528], [3.947, 0.35, 6.64], [0.51, 6.097, 3.803], [1.004, 0.505, 1.814], [9.414, 4.303, 9.45], [5.248, 2.76, 3.148], [1.137, 1.958, 6.103], [9.226, 8.63, 2.635], [2.651, 8.865, 9.142], [4.513, 9.792, 4.237], [5.458, 4.752, 5.135], [0.214, 2.527, 3.492], [8.052, 0.69, 3.169], [6.153, 3.093, 0.634], [7.091, 3.745, 7.201], [8.269, 4.317, 1.827], [4.602, 2.561, 8.183], [0.097, 4.327, 5.632], [6.356, 0.684, 1.523], [6.163, 9.487, 6.907], [4.861, 10.201, 9.253], [7.912, 6.062, 4.09], [5.895, 1.953, 5.975], [7.718, 7.695, 8.648], [2.291, 5.459, 5.92], [3.743, 2.015, 0.869], [8.349, 9.539, 0.28], [8.421, 6.556, 0.894], [6.656, 8.255, 2.52], [7.043, 1.38, 8.533], [9.727, 1.776, 8.446], [2.472, 6.331, 8.546], [3.273, 6.984, 0.677], [7.828, 3.238, 4.195], [3.82, 4.349, 10.143], [6.948, 6.747, 6.705]]}}, "run_times": ["melt and quench on the learned potential PET-MAD-S 1.6 (with VASP's single points, to correct its pressure), 6 runs (96 to 99 atoms): 2,692 to 5,822 s each on 4 vCPUs (AMD EPYC, Intel Xeon).", "r²SCAN+rVV10 relaxation in VASP, 6 runs (96 to 99 atoms): 263 to 454 s each on 16 vCPUs (AMD EPYC).", "r²SCAN response to a field in VASP, 4 runs (96 to 99 atoms): 753 to 1,265 s each on 16 vCPUs (AMD EPYC).", "r²SCAN+rVV10 force constants in VASP, 4 runs (96 to 99 atoms): 501 to 796 s each on 16 vCPUs (AMD EPYC).", "r²SCAN+rVV10 elastic constants in VASP, 6 runs (96 to 99 atoms): 636 to 995 s each on 16 vCPUs (AMD EPYC, Intel Xeon).", "HSE06 levels in VASP, 4 runs (96 to 99 atoms): 103 to 195 s each on 16 vCPUs (AMD EPYC, Intel Xeon).", "r²SCAN optical spectrum in VASP, 4 runs (96 to 99 atoms): 310 to 921 s each on 16 vCPUs (AMD EPYC, Intel Xeon)."]}